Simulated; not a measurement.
{"formula": "LaAsS3", "space_group": "Pna2_1", "property": "elastic stiffness", "method": {"name": "r²SCAN, from the stresses under strains of about 1% with the atoms relaxed, at 0 K", "program": "dft", "known_error": "In our tests of r²SCAN on semiconductors and insulators without moments, the bulk modulus was typically 6% from the measured one (167 crystals), and the shear modulus 4%, mostly too high (57)."}, "notes": ["The constants are the independent ones, in Voigt's notation, with x along a and y in the plane of a and b.", "The first three moduli are a polycrystal's, as Hill's means of Reuss's and Voigt's bounds, and they give the sound speeds and the Debye temperature. The hydrostatic bulk modulus is a single crystal's, in the limit of zero pressure. The minimum conductivity is Cahill's estimate of what vibrations alone would carry in the same solid fully disordered, at high temperature, and isn't the crystal's.", "An elastically stable crystal can still have unstable vibrations.", "The remaining notes are on the crystal's structure and ground state.", "The gap in r²SCAN is typically 20 to 30% too narrow, by our tests."], "caution": "The crystal's structure or ground state is in some doubt; see the notes after the results.", "structure": {"cell": {"a": 7.515, "b": 6.637, "c": 9.602}, "sites": [["La", "4a", 0.1109, 0.0406, 0], ["As", "4a", 0.0415, 0.5381, 0.2138], ["S", "4a", 0.0327, 0.3591, 0.4955], ["S", "4a", 0.1695, 0.8214, 0.3019], ["S", "4a", 0.2017, 0.8502, 0.6826]], "relaxed_in": "r²SCAN", "starting_structure": "a calculated one from the Alexandria database"}, "values": {"bulk_modulus_GPa": 46.9, "shear_modulus_GPa": 20.3, "young_modulus_GPa": 53.1, "poisson_ratio": 0.31, "elastically_stable": true, "elastic_constants_GPa": {"C11": 79.9, "C12": 35.8, "C13": 36.9, "C22": 54.8, "C23": 34.5, "C33": 81.8, "C44": 15.7, "C55": 21.5, "C66": 32.4}, "density_g_per_cm3": 4.3, "hydrostatic_bulk_modulus_GPa": 45.9, "bulk_modulus_bounds_GPa": [45.9, 47.9], "shear_modulus_bounds_GPa": [19.3, 21.2], "universal_anisotropy_index": 0.53, "bulk_over_shear_modulus": 2.32, "young_moduli_along_x_y_z_GPa": [53.1, 33.8, 56.4], "linear_compressibilities_along_x_y_z_per_TPa": [4.86, 11.9, 5.0], "longitudinal_sound_speed_km_per_s": 4.15, "transverse_sound_speed_km_per_s": 2.17, "mean_sound_speed_km_per_s": 2.43, "debye_temperature_K": 251, "minimum_lattice_thermal_conductivity_W_per_m_K": 0.57}, "ground_state": {"method": "r²SCAN", "program": "dft", "energy_above_hull_meV_per_atom": 39, "magnetic_order": "none"}, "notes_on_the_results": {"notes": ["The remaining notes are on the crystal's structure and ground state.", "Another structure of this formula, one built by analogy with a form of LaAsO₃, in space group P2_1/m, lies 33 meV per atom below the crystal."]}, "run_times": {"this_property": ["r²SCAN relaxation in a fixed cell for the elastic constants, 7 runs (20 atoms, 54 k-points): from 30 s (3 steps) to 70 s (6 steps) on 16 vCPUs (AMD EPYC), summing to 6.0 min."]}}